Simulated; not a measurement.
{"subject": "Diffusion of one Ni adatom on Ni(111) under 1.5% of biaxial tension", "series": ["Adatoms on Ni(111) under 1.5% of biaxial tension, in which the adatom changes", "Ni adatoms on Ni(111), under strain, in which the biaxial strain changes"], "substrate": "The cell has Ni₆₄ and one adatom, in 10.20 × 10.20 Å at 60°, and is 22.0 Å high. It was cut from the fcc crystal (a = 3.554 Å in RPBE), with close-packed rows along x, and its lowest 32 atoms are held. In RPBE the slab's moments of over 0.3 μB are all parallel. The clean slab was relaxed in each semilocal method, also from one random shake, which found nothing lower by over 0.02 eV. No other reconstruction was tried, whatever the real face does.", "method": {"RPBE": "Plane-wave PAW in the DFT code, with a cutoff of 420 eV (the middle of a smooth one), 3 × 3 k-points centred on Γ, Gaussian smearing of 0.15 eV extrapolated to zero, and a dipole correction. Spin is collinear, with a free moment. Each site and saddle is converged to 0.03 eV/Å on DFT's own forces, and each saddle's DFT curvature along its path is negative or nearly zero, unless a doubt says otherwise. Forces had an SCF tolerance of 1e-6 eV an atom, which is looser than the default. Each energy had the default, and the program's search for lower electronic states. In a magnetic slab that search keeps the order of the slab's moments.", "r²SCAN+rVV10": "Converged in the same way at its own lattice constant (-2.5%), with a cutoff of 510 eV. Its points began at RPBE's, and it had no search of its own for other sites or paths.", "search": "The learned potential PET-OMat-S v1.0.0, corrected to this case's 12 RPBE points, proposed the structures. From 6 unlike places it found 2 sites and traced 1 path between sites, and 4 exchanges with one surface atom, of which DFT followed the lowest if it came within about 0.6 eV of the hops. Every energy here is DFT's, but which sites a saddle joins, and the stability of each point in other directions, rest on that corrected potential.", "left_out": "The energies have no zero-point or thermal part, and no spin–orbit coupling. The cell is neutral, and the surface has no defects but those named."}, "known_errors": ["No measurement on a strained, capped, alloyed or partly covered metal was compared. Against 87 measured barriers on flat faces, mostly of metals, r²SCAN+rVV10's median error is 26% (0.08 eV), more often too high than too low, which misses our mark of 20%. Between cases that share an adatom or a substrate and differ by over 0.1 eV, it has the right order in 169 of 186 pairs, with a mean error of 47% of the mean difference. The measurements have errors too, and those of different laboratories sometimes differ severalfold. On the 67 that all three have, the median errors are 25% in r²SCAN+rVV10, 26% in PBEsol and 19% in RPBE.", "Against 26 measured adsorption energies of metal atoms, nearly all on metals, r²SCAN+rVV10's median error is 26% (0.53 eV; always guessing the measured median gives 15%), and it binds too strongly in 21. That misses our mark of 10%.", "A harder search from other starts, begun on another potential, was made for 24 random cases of this sort. It changed none of 31 barriers by over 0.03 eV, and 2 more had a value in only one of the searches. Rearranged structures are only met by chance, and it met one over 0.1 eV below the usual search's lowest in 1 of those cases. In one its lowest site was 1.6 eV (20%) higher.", "In 15 random cases on flat metals, two more layers with a finer k-mesh and more vacuum changed barriers by a mean of 0.01 eV (2% of their mean size) and at most 0.03 eV, and adsorption energies by a mean of 0.04 eV (1% or less of their mean size) and at most 0.14 eV. In 1 case the larger cell gave no barrier. In one more the two cells' lowest sites were unlike structures, 2.8 eV apart.", "In 11 random cases on flat metals, a wider cell changed barriers by a mean of 0.01 eV (3% of their mean size) and at most 0.07 eV, and adsorption energies by a mean of 0.04 eV (1% of their mean size) and at most 0.11 eV. In one more the two cells' lowest sites were unlike structures, 1.1 eV apart."], "meanings": "An adsorption energy is from the clean slab and the free atom, and is negative where the atom binds. A barrier for hopping is the highest saddle on the lowest route that was found from the adatom's lowest site to a copy of it, less that site's energy. A structure counts as rearranged, and not as a site, if an atom of the slab has left its place, or if the adatom lies over 2 Å below where it would touch the slab from above (by covalent radii).", "energies_eV": {"barrier for hopping, in the easiest direction": {"RPBE": 0.094, "r²SCAN+rVV10": 0.093}, "adsorption energy": {"RPBE": -3.114, "r²SCAN+rVV10": -3.602}}, "rates_per_second": {"about": "At 25, 100, 250 and 400 °C, for crossing one copy of that saddle from the site that its barrier counts from, by transition-state theory with no tunnelling or recrossing. Every method takes RPBE's prefactors, which treat the adatom alone, on a held slab, as a quantum harmonic oscillator. The prefactors haven't been checked against measurements, and an error of 0.1 eV in a barrier changes a rate 49-fold at 25 °C and 5.6-fold at 400 °C.", "hopping, in the easiest direction": {"prefactor": "2.3e12, 2.3e12, 2.3e12, 2.3e12 (from vibrations of 3.0, 3.0 and 6.1 THz at the site, and 4.1 and 6.1 THz across the saddle)", "RPBE": "5.9e10, 1.2e11, 2.8e11, 4.5e11", "r²SCAN+rVV10": "6.1e10, 1.3e11, 2.9e11, 4.6e11"}}, "routes_in_RPBE": {"barrier for hopping, in the easiest direction": "Routes of this height span the whole plane. On the corrected potential one of them has 2 moves, of 1.5 and 1.5 Å, and advances by (-1.3, 2.2) Å."}, "sites_and_saddles_in_RPBE": {"lowest site": {"place": "an fcc hollow (above no atom of the second layer)", "nearest_neighbours_A": "3 Ni at 2.33", "height_over_the_clean_slab's_outermost_atom_A": 1.8, "most_displaced_atom_of_the_slab": "Ni, by 0.04 Å", "adatom's_Bader_charge_e": 0.06, "adatom's_Hirshfeld_moment_muB_along_the_top_layer's": 0.9, "change_in_the_work_function_eV": -0.38, "atoms_around_the_adatom_A": "Ni 0.00 0.00 0.00; Ni 1.30 -0.75 -1.77; Ni -1.30 -0.75 -1.77; Ni 0.00 1.50 -1.77; Ni 0.00 -2.94 -1.78; Ni 2.55 1.47 -1.78; Ni -2.55 1.47 -1.78; Ni 1.27 0.74 -3.80; Ni 0.00 -1.47 -3.80; Ni -1.27 0.74 -3.80"}, "saddle of the hop": {"energy_over_the_lowest_site_eV": 0.094, "place": "a bridge", "nearest_neighbours_A": "2 Ni at 2.27, 1 Ni at 2.71", "height_over_the_clean_slab's_outermost_atom_A": 1.77, "most_displaced_atom_of_the_slab": "Ni, by 0.12 Å", "adatom's_Bader_charge_e": 0.05, "adatom's_Hirshfeld_moment_muB_along_the_top_layer's": 0.9, "change_in_the_work_function_eV": -0.36, "adatom's_rough_share_of_the_motion_along_the_path": 0.96, "atoms_around_the_adatom_A": "Ni 0.00 0.00 0.00; Ni -1.37 -0.01 -1.80; Ni 1.38 -0.01 -1.80; Ni 0.00 2.12 -1.69; Ni 0.00 -2.14 -1.69; Ni -2.57 2.21 -1.76; Ni 2.57 2.21 -1.76; Ni -2.57 -2.23 -1.76; Ni 2.57 -2.23 -1.76; Ni 0.00 -0.75 -3.78"}, "other site 1": {"energy_over_the_lowest_site_eV": 0.002, "place": "an hcp hollow (above an atom of the second layer)", "nearest_neighbours_A": "3 Ni at 2.33", "height_over_the_clean_slab's_outermost_atom_A": 1.78, "most_displaced_atom_of_the_slab": "Ni, by 0.04 Å", "adatom's_Bader_charge_e": 0.06, "adatom's_Hirshfeld_moment_muB_along_the_top_layer's": 0.92, "change_in_the_work_function_eV": -0.37, "atoms_around_the_adatom_A": "Ni 0.00 0.00 0.00; Ni -1.31 0.75 -1.77; Ni 1.31 0.75 -1.77; Ni 0.00 -1.51 -1.77; Ni 0.00 2.94 -1.77; Ni -2.55 -1.47 -1.77; Ni 2.55 -1.47 -1.77; Ni 0.00 0.00 -3.79"}}, "clean_surface": {"work_function_eV": {"RPBE": 4.81, "r²SCAN+rVV10": 4.9}, "top_layer's_d_band_centre_from_the_Fermi_level_eV": {"RPBE": {"Ni": -1.37}}, "largest_Hirshfeld_moment_of_an_atom_muB": {"RPBE": 0.71, "r²SCAN+rVV10": 0.85}}, "free_atom": {"moment_muB": {"RPBE": 2.0, "r²SCAN+rVV10": 2.0}}, "run_times": ["r²SCAN+rVV10 relaxation of a bulk metal in the DFT code (1 atoms): 9 s on 8 vCPUs (AMD EPYC).", "r²SCAN+rVV10 relaxation of a clean slab (64 atoms): 590 s on 16 vCPUs (AMD EPYC).", "RPBE relaxation of a bulk metal in the DFT code (1 atoms): 8 s on 8 vCPUs (AMD EPYC).", "RPBE relaxation of a clean slab, 2 runs (64 atoms): 48 to 397 s each on 16 vCPUs (AMD EPYC, Intel Xeon).", "search for sites and paths on the learned potential PET-OMat-S v1.0.0 (65 atoms): 78 s on 8 vCPUs (AMD EPYC).", "RPBE single points that steer the search in the DFT code, 3 runs (65 atoms): 108 to 303 s each on 16 vCPUs (AMD EPYC, AMD EPYC 9755, Intel Xeon).", "search for sites and paths on the learned potential PET-OMat-S v1.0.0, corrected to the DFT points so far, 2 runs (65 atoms): 128 to 160 s each on 8 vCPUs (AMD EPYC).", "RPBE points that settle a minimum, and its search for lower states, in the DFT code, 2 runs (65 atoms): 222 to 296 s each on 16 vCPUs (AMD EPYC, Intel Xeon).", "RPBE points that settle a saddle, and its search for lower states, in the DFT code (65 atoms): 1,161 s on 16 vCPUs (Intel Xeon).", "RPBE single point of a clean slab, with the search for lower states, in the DFT code (64 atoms): 233 s on 16 vCPUs (Intel Xeon).", "RPBE states of a free atom in the DFT code (1 atoms): 18 s on 8 vCPUs (AMD EPYC).", "RPBE single points for the adatom's vibrations in the DFT code, 2 runs (65 atoms): 383 to 384 s each on 16 vCPUs (AMD EPYC 9755).", "r²SCAN+rVV10 single point of a clean slab, with the search for lower states, in the DFT code (64 atoms): 931 s on 16 vCPUs (Intel Xeon).", "r²SCAN+rVV10 states of a free atom in the DFT code (1 atoms): 150 s on 8 vCPUs (AMD EPYC).", "r²SCAN+rVV10 points that settle a minimum, and its search for lower states, in the DFT code, 2 runs (65 atoms): 466 to 757 s each on 16 vCPUs (AMD EPYC, Intel Xeon).", "r²SCAN+rVV10 points that settle a saddle, and its search for lower states, in the DFT code (65 atoms): 4,571 s on 16 vCPUs (Intel Xeon)."]}